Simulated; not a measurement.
{"formula": "MgCd2S3", "space_group": "Imm2", "property": "self-trapping of a carrier as a small polaron", "of": {"carrier": "electron"}, "method": {"name": "r²SCAN supercell at one k-point, searched from several distortions in PBEsol, with the carrier's self-interaction avoided by taking its energy from an orbital of the distorted, neutral cell and its forces from a run with a twentieth of it", "program": "VASP 6.6.1, with our DFT code for the permittivities", "known_error": "In 34 cases in oxides and halides, of which only three were free holes, it agreed with measurement on whether a carrier traps itself."}, "notes": ["A starting distortion around a single atom was calculated for Cd, and for no other element.", "The remaining notes are on the crystal's structure and ground state.", "The gap in r²SCAN is typically 20 to 30% too narrow, by our tests."], "caution": "Some of these results are doubtful; see the notes after them.", "structure": {"cell": {"a": 4.107, "b": 12.308, "c": 5.796}, "sites": [["Mg", "2a", 0, 0, 0], ["Cd", "4d", 0, 0.3347, 0.0031], ["S", "2b", 0, 0.5, 0.2676], ["S", "4d", 0, 0.162, 0.2444]], "relaxed_in": "r²SCAN", "starting_structure": "a calculated one from the Alexandria database"}, "values": {"trapping_energy_eV": 0.0}, "ground_state": {"method": "r²SCAN", "program": "our DFT code", "energy_above_hull_meV_per_atom": 12, "magnetic_order": "none"}, "notes_on_the_results": {"notes": ["The supercell has 48 atoms, and its images lie 10.1 Å apart. In that cell, at one mean-value k-point, away from Γ, VASP relaxed two starting distortions with PBEsol, in which none bound the electron, and then the likeliest of them with r²SCAN. In r²SCAN, at that k-point, the undistorted cell's lowest empty orbital is 61% on S and 36% on Cd, counting only what lies within spheres about the atoms, which would miss much of it if it is s-like.", "No self-trapped electron was found. From the likeliest starting structure it spread too far to count as localised in both functionals, even when the forces that it exerts on the atoms were artificially increased. So the trapping energy is given as 0. A large polaron, wider than the cell, isn't ruled out.", "Another form of this crystal is 5 meV per atom lower, so this one may be unstable to a distortion that this supercell can't hold."]}, "run_times": {"this_property": ["Our DFT code, r²SCAN single point (6 atoms, 64 k-points): 7 s on 4 vCPUs (AMD EPYC).", "Our DFT code, r²SCAN DFPT Γ-point phonons, permittivity and Born charges with their ground state (6 atoms, 120 k-points, further k-points of its own for the field's response): 30 s on 16 vCPUs (AMD EPYC).", "pydefect, finite-size charge corrections: 3 s on 4 vCPUs (AMD EPYC)."]}}